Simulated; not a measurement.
{"property": "adsorption energy", "adsorbate": "XeF2", "adsorbate_name": "xenon difluoride", "adsorbate_formula": "F2Xe", "surface": "bare hexagonal La₂O₃(0001)", "series": ["Adsorption of fluorinating gases on bare hexagonal La₂O₃(0001), changing the gas", "Adsorption of XeF2 on bare oxides, changing the oxide"], "definition": "The energy of the slab with one adsorbate, less those of the relaxed clean slab and the free adsorbate, so that a negative one means binding. It has no zero-point, thermal or spin–orbit term.", "method": "Plane-wave PAW DFT, with a dipole correction and Gaussian smearing of 0.01 eV, extrapolated to none. r²SCAN+rVV10 relaxed the slabs at a cutoff of 570 eV with the Γ point. rev-vdW-DF2, RPBE-D3, HSE06-D3 and ωB97M-V are self-consistent single points on those structures, at 510 eV (570 for ωB97M-V). D3 is the dftd3 library's, with zero damping for RPBE and Becke–Johnson damping for HSE06. The free adsorbate is in a box, at Γ. The DFT code's cutoffs are the middle of a smooth edge, and its single points have its search for lower electronic states. The slab's runs have no spin, and that with the adsorbate was tested for a magnetic state.", "slab": "The slab was cut from the bulk crystal, with 2 layers of five planes, of which the lowest is held. Its back is bare and relaxed. Its cell has 54 O and 36 La, and one adsorbate on one side, which is 0.83 per nm².", "search": "The learned potential PET-MAD with D3 proposed poses from 80 starts and 24 further moves, and a second search proposed other sites for a product. DFT took a few steps in 7 trials, and went on to relax 5. The search was for the whole molecule, and didn't look for its reactions, whose products may lie much lower. Starts were put in contact, so a barrier may lie between the gas and a structure here.", "known_errors": "Against 25 measured energies of small molecules on bare MgO, TiO₂ and ZnO, r²SCAN+rVV10 passed our check. It missed them by 0.12 eV on average (20% of their mean), always binding too strongly, and changes between like cases by 0.08 eV (23%). The other methods' errors in the energies were 9% in rev-vdW-DF2, 17% in RPBE-D3, 24% in HSE06-D3 and 19% in ωB97M-V. None of those adsorbates had F or Xe, so this case counts as unchecked. In 76 adsorptions of molecules on silicon and, less often, its oxide and nitride, mostly weak ones, the mean differences from our values corrected to CCSD(T) were 8% (0.05 eV) for r²SCAN+rVV10, 10% for rev-vdW-DF2, 12% for ωB97M-V, 15% for RPBE-D3 and 17% for HSE06-D3. In 70 random cases, two searches that were at least as thorough as this one differed by over 0.05 eV in five (by up to 1.2 eV, or about 50%), and in a sixth only one of them found a minimum with the molecule whole. So a lower structure is missed in a few per cent or more. In 25 cases, 1.3 to 2 times the area moved the energy by 0.02 eV on average (1%), and 0.19 at most. In 27 cases on nine crystalline faces, a slab half as thick again moved it by 0.01 eV on average (1%) and 0.08 at most, but on rutile TiO₂(110) the thickness moved it by up to 0.3 eV (12%).", "adsorption_energy_eV": {"r²SCAN+rVV10": -0.57, "rev-vdW-DF2": -0.46, "RPBE-D3": -0.37, "HSE06-D3": -0.59, "ωB97M-V": -0.57}, "agreement": "The 5 functionals agree on the sign. They span 0.22 eV, or 39% of r²SCAN+rVV10's value.", "lower_product_from_another_start": {"about": "So in r²SCAN+rVV10 the whole adsorbate is at best metastable. The barrier to this wasn't calculated and may be high, and other products may lie lower.", "binding": "It is split into Xe (bonded to the surface's La) and 2 × F (bonded to the surface's La). Within the adsorbate 2 Xe–F bonds opened. Within the slab 1 La–O bond opened and 2 La–O and 1 O–O bonds formed.", "energy_from_the_same_zero_eV": {"r²SCAN+rVV10": -4.43, "rev-vdW-DF2": -3.92, "RPBE-D3": -3.79, "HSE06-D3": -4.56, "ωB97M-V": -4.71}}, "log10_of_the_desorption_rate_per_s": {"about": "Only an estimate, which takes the binding energy for the barrier. Its prefactor of 1e16 per second is assumed, and could be off by two or three powers of ten. Each 0.1 eV of error in the energy is about another, and r²SCAN+rVV10 mostly binds too strongly, so the true rate is probably higher, and may lie outside the range. A reaction may come first.", "150 °C": {"r²SCAN+rVV10": 9, "range_over_the_functionals": [9, 12]}, "300 °C": {"r²SCAN+rVV10": 11, "range_over_the_functionals": [11, 13]}}, "in_r²SCAN+rVV10": {"geometry": {"about": "A bond here is a distance within 0.4 Å of the sum of two covalent radii, or 0.3 Å with H.", "binding": "1 of its F is bonded to 1 La of the surface.", "bonds_to_the_surface": {"adsorbate F (which had bonds to 1 Xe) to surface La (which had bonds to 6 O)": {"ang": [2.63], "bond_index_ICOBI": [0.2]}}, "height_of_its_lowest_F_over_the_outermost_O_ang": 2.06, "its_most_changed_bonds_free_and_adsorbed_ang": {"Xe–F": [[1.993, 2.039], [1.993, 1.984]]}, "largest_move_in_the_slab_but_for_H_ang": {"O": 0.06}, "shortest_distance_to_its_periodic_images_ang": 8.9}, "parts_of_the_energy_eV": {"straining_the_slab": 0.03, "straining_the_adsorbate": 0.02, "joining_the_two_in_those_shapes": -0.62}, "rVV10's_term_within_the_whole_eV": -0.21, "bader_charges_e": {"net_on_the_adsorbate's_atoms": -0.04, "at_its_closest_bonds_before_and_after": {"adsorbate F (which had bonds to 1 Xe)": [-0.6, -0.64], "surface La (which had bonds to 6 O)": [2.09, 2.11]}}, "dipole_of_the_free_adsorbate_debye": 0.0, "shift_of_the_vacuum_level_on_adsorption_eV": -0.06, "vibrations": {"about": "Harmonic and unscaled. The slab is fixed. Modes against the surface are rough, and those under 100 cm⁻¹ aren't listed.", "free_per_cm": [549, 508, 209, 208], "adsorbed_per_cm": [532, 456, 245, 208, 115], "change_of_zero_point_energy_on_adsorption_eV": 0.01}, "structure": {"about": "In Å, from the slab's nearest atom, with z along the outward normal.", "cell_ang": [[11.786, 0.0, 0.0], [-5.893, 10.207, 0.0], [0.0, 0.0, 31.0]], "adsorbate": ["Xe -1.73 -1.00 3.38", "F -3.29 -1.91 4.18", "F -0.09 -0.05 2.63"], "nearest_atoms_of_the_slab": ["La 0.00 0.00 0.00", "O -0.03 -2.30 0.58", "O -2.01 1.12 0.57", "O 1.98 1.14 0.50", "O -3.92 -2.27 0.60", "La -1.98 -3.42 -0.07", "La -3.95 -0.01 -0.08", "O -1.99 -1.15 -1.55", "La -1.98 3.39 -0.04", "La 1.95 -3.41 -0.04"]}}, "orbital_levels_from_the_vacuum_eV": {"about": "A thin slab's edges differ from a thick crystal's, and may be those of either face. An empty level within 1.2 eV of the vacuum is left out.", "r²SCAN+rVV10": {"clean_slab_over_the_whole_zone": {"highest_filled": -5.74, "lowest_empty": -1.34}, "free_adsorbate": {"highest_filled": -8.55, "lowest_empty": -3.85}, "clean_slab_on_the_mesh": {"highest_filled": -5.81, "lowest_empty": -1.34}, "with_the_adsorbate_on_the_mesh": {"highest_filled": -5.74, "lowest_empty": -4.19, "shares_of_those_on_the_adsorbate": [0.0, 0.96]}}, "HSE06": {"clean_slab_over_the_whole_zone": {"highest_filled": -6.36}, "free_adsorbate": {"highest_filled": -9.5, "lowest_empty": -3.48}, "clean_slab_on_the_mesh": {"highest_filled": -6.44}, "with_the_adsorbate_on_the_mesh": {"highest_filled": -6.35, "lowest_empty": -3.78, "shares_of_those_on_the_adsorbate": [0.0, 0.97]}}}, "runs_below": "They are those on the slab with its adsorbate, and any that ran out of memory. The references' had like inputs, and are left out with their warnings. The first steps were stopped after six on purpose, which the DFT code can call a failure.", "run_times": ["search for poses with the learned potential PET-MAD-S 1.6.0 and D3 (93 atoms): 435 s on 16 vCPUs (Intel Xeon).", "r²SCAN+rVV10 first steps from several poses in the DFT code, 2 runs (93 atoms): 312 to 448 s each on 8 vCPUs (AMD EPYC, Intel Xeon).", "r²SCAN+rVV10 relaxation, 4 runs (93 atoms): 161 to 529 s each on 8 vCPUs (Intel Xeon).", "relaxations with a learned potential, and not DFT (93 atoms): 25 s on one shared H100.", "r²SCAN+rVV10 forces at displaced structures, for vibrations, in the DFT code (93 atoms): 812 s on 8 vCPUs (Intel Xeon).", "r²SCAN+rVV10 single point, 2 runs (93 atoms): 540 to 607 s each on 8 vCPUs (Intel Xeon).", "rev-vdW-DF2 and RPBE single points, 2 runs (93 atoms): 48 to 95 s each on 8 vCPUs (AMD EPYC).", "HSE06 single point, 2 runs (93 atoms): 362 to 518 s each on 8 vCPUs (AMD EPYC, Intel Xeon).", "ωB97M-V single point, 2 runs (93 atoms): 1,237 to 1,278 s each on 8 vCPUs (AMD EPYC)."]}